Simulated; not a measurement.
{"formula": "Bi2Ge3O9", "space_group": "P6_3/m", "property": "the elastic constants, and the bulk, shear and Young's moduli", "method": {"name": "small strains, starting from the crystal as relaxed in revTPSS", "program": "VASP 6.6.1", "run_in": "revTPSS", "as_run": ["VASP strained the relaxed crystal, in revTPSS."], "in_general": "The cell is strained slightly along each independent direction, its atoms are relaxed, and the elastic constants are read from the stresses, in the ground state's own method and magnetic order. The moduli are Hill's means for a dense polycrystal at 0 K. They say how a perfect crystal gives at first, and nothing of when it yields or breaks. Our DFT code, VASP or ABINIT gives the forces and stresses, and our own scripts fit the constants to them. Outside our DFT code they also relax the atoms, and they correct VASP's stress for its cutoff."}, "notes": ["VASP strained the relaxed crystal, in revTPSS."], "values": {"bulk_modulus_in_GPa": 44, "shear_modulus_in_GPa": 31, "Young's_modulus_in_GPa": 75}, "structure": {"cell": {"a": 6.998, "c": 10.034}, "sites": [["Bi", "4f", "1/3", "2/3", 0.029], ["Ge", "6h", 0.2945, 0.0753, 0.25], ["O", "6h", 0.0677, 0.7957, 0.25], ["O", "12i", 0.0745, 0.6448, 0.6022]], "relaxed_in": "revTPSS", "starting_structure": "a measured one from the Crystallography Open Database"}, "notes_on_the_results": {"notes": ["Elastic constants in GPa (atoms relaxed under strains of about 1%, x along a and y in the plane of a and b): C₁₁ = 98.2, C₁₂ = 14.2, C₁₃ = 25.2, C₃₃ = 71.0, C₄₄ = 25.2.", "A polycrystal, by Hill's mean: bulk modulus 43.9 GPa, shear modulus 31.0 GPa, Young's modulus 75.3 GPa, Poisson's ratio 0.21."]}, "run_times": {"this_calculation": ["The learned potential PET-OMat, finite-difference Hessian to precondition DFT's relaxation, 5 runs (28 atoms): 9 to 14 s each on 4 vCPUs (Intel Xeon), summing to 59 s.", "VASP, revTPSS relaxation in a fixed cell for the elastic constants, 3 runs (28 atoms, 75 k-points): from 4.7 min (1 step) to 11 min (4 steps) on 16 vCPUs (AMD EPYC), summing to 24 min.", "VASP, revTPSS relaxation in a fixed cell for the elastic constants, 2 runs (28 atoms, 75 k-points, 5 steps): 35 to 36 min each on 32 vCPUs (AMD EPYC).", "Together these used 44 vCPU-hours."]}}